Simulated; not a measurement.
{"formula": "Na2CuAlP2", "space_group": "Ibam", "property": "refractive index and optical absorption", "method": {"name": "r²SCAN by independent particles, moved to HSE06's gap, without excitons, local fields, phonons or spin–orbit coupling", "program": "dft", "known_error": "In our tests on 54 crystals with direct gaps over 1.2 eV, it missed the refractive index measured below the gap by 3% on average, while Abbe numbers were about a quarter too high, and absorption near the edge was often only half the measured."}, "notes": ["The onsets share the error of HSE06's gap. In our tests on 80 compounds of Cu or Ag, HSE06 missed the measured gap by 0.35 eV on average, and was usually too narrow.", "Coordinates of k are in the reciprocal axes of the conventional cell.", "The remaining notes are on the crystal's structure and ground state.", "The gap in r²SCAN is typically 20 to 30% too narrow, by our tests."], "values": {"refractive_index_at_long_wavelengths": 2.81, "electronic_permittivity": 7.9, "refractive_index_at_589_nm": 3.17, "refractive_index_at_589_nm_by_polarisation": {"along a": 3.15, "along b": 3.0, "along c": 3.34}, "birefringence_at_long_wavelengths": 0.207, "birefringence_at_589_nm": 0.348, "abbe_number": null, "onset_of_direct_absorption_at_1_per_μm_eV": 2.5, "onset_above_band_gap_eV": 0.53, "onset_of_direct_absorption_at_10_per_μm_eV": 2.92, "direct_absorption_at_589_nm_per_μm": 0, "efficiency_of_an_ideal_solar_cell_0.5_μm_thick_by_direct_absorption_percent": 12.5}, "structure": {"cell": {"a": 5.48, "b": 13.667, "c": 5.753}, "sites": [["Na", "8j", 0.2295, 0.1781, 0], ["Cu", "4a", 0, 0, 0.25], ["Al", "4b", 0.5, 0, 0.25], ["P", "8j", 0.2373, 0.3968, 0]], "relaxed_in": "r²SCAN", "starting_structure": "a calculated one from the Alexandria database"}, "ground_state": {"method": "r²SCAN", "program": "dft", "energy_above_hull_meV_per_atom": 0, "magnetic_order": "none"}, "notes_on_the_results": {"notes": ["Every transition is moved up by 0.38 eV, which makes the least direct gap 2.14 eV, as in HSE06. The band gap in HSE06 is 1.97 eV, and without phonons nothing is absorbed between the two.", "The transition across r²SCAN's least direct gap, at a point near k = (0, 0.17, 0), is weak: its Kane energy 2|p|²/m is 0.49 eV, as a mean over polarisations (0.00 along a, 0.00 along b and 1.5 along c). The first transition at that point whose mean Kane energy is 1 eV or more lies 0.23 eV higher.", "Direct absorption that is under 1 per μm, but can still matter in a thick piece, begins at the least direct gap of 2.14 eV.", "Some polarisation reaches 1 per μm at 2.19 eV, and at 2.63 eV all of them do, a spread of 0.44 eV. By axis, it is first reached at 2.63 eV along a, 2.58 eV along b and 2.19 eV along c.", "Up to 9 eV, the mean ε₂, smoothed by 0.1 eV, has peaks of 13 at 4.2 eV and 13 at 6.1 eV.", "The mean index rises by 0.3909 from 656 to 486 nm, for an Abbe number of 5.6, which doesn't count, since the crystal absorbs at or near those wavelengths.", "Sunlight (AM1.5G) offers 15.2 mA/cm² above the band gap of 1.97 eV, of which a film 500 nm thick on a mirror, with no reflection at its front, absorbs 8.2 by direct transitions. With only the radiative loss of a perfect absorber with that gap, a film's efficiency would be 12.5%."]}, "run_times": {"this_property": ["HSE06 single point with band energies (12 atoms, 48 k-points, bands at 6 k-points): 17 s on 16 vCPUs (AMD EPYC).", "r²SCAN single point with independent-particle optics (12 atoms, 75 k-points, 94 bands, k·p interpolation between the k-points): 52 s on 4 vCPUs (AMD EPYC).", "r²SCAN single point with independent-particle optics (12 atoms, 75 k-points, 1 k-point for the optics, 19 empty bands): 12 s on 4 vCPUs (AMD EPYC).", "Together these used 8.8 vCPU-minutes."]}}